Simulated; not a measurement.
{"formula": "Al11O15N", "space_group": "P1", "property": "point defect", "of": {"defect": "Al on N's site"}, "method": {"name": "HSE06 supercell at one k-point, with the atoms held where r²SCAN left them after a search in PBEsol, and corrected for its size", "program": "VASP 6.6.1, with our DFT code for the band gap and the permittivities, and pydefect 0.10.1 for the correction"}, "notes": ["Charges from +4 to −2 were calculated, in a supercell of 108 atoms whose images lie 11.1 Å apart. There, at one mean-value k-point, away from Γ, VASP relaxed 24 defect structures with PBEsol, and then, with r²SCAN, the best at each charge that the defect held. A relaxation stops, often at its first step in the second functional, once it is predicted to gain under 4 meV more in the first or 8 meV in the second, and that gain is counted. One that runs out of steps may have up to 50 meV left. The size correction (after Kumagai and Oba) uses a static permittivity of 8.5 to 9.1 by axis.", "But for a few atoms, the crystal's cell is nearly 2 copies of a smaller one. The smaller cell's bands and phonon branches are folded into this one's zone, so a gap may be direct, or a state or mode lie at Γ, only by that folding.", "The remaining notes are on the crystal's structure and ground state.", "The gap in r²SCAN is typically 20 to 30% too narrow, by our tests."], "caution": "Some of these results are doubtful; see the notes after them.", "structure": {"cell": {"a": 5.58, "b": 5.642, "c": 7.872, "alpha": 89.85, "beta": 88.84, "gamma": 89.77}, "sites": [["Al", "1a", 0, 0, 0], ["Al", "1a", 0.0009, 0.4875, 0.0002], ["Al", "1a", 0.0145, 0.2455, 0.6168], ["Al", "1a", 0.0311, 0.7396, 0.3555], ["Al", "1a", 0.2668, 0.2421, 0.2382], ["Al", "1a", 0.2721, 0.7498, 0.7372], ["Al", "1a", 0.5007, 0.745, 0.1191], ["Al", "1a", 0.5196, 0.236, 0.8568], ["Al", "1a", 0.5343, 0.002, 0.4844], ["Al", "1a", 0.5328, 0.4884, 0.4743], ["Al", "1a", 0.7596, 0.7499, 0.738], ["O", "1a", 0.0163, 0.9745, 0.7453], ["O", "1a", 0.0171, 0.5157, 0.7461], ["O", "1a", 0.035, 0.4869, 0.2278], ["O", "1a", 0.0365, 0.9951, 0.2283], ["O", "1a", 0.242, 0.7405, 0.978], ["O", "1a", 0.2484, 0.2436, 0.9927], ["O", "1a", 0.2812, 0.2465, 0.4818], ["O", "1a", 0.283, 0.7342, 0.4968], ["O", "1a", 0.497, 0.4889, 0.245], ["O", "1a", 0.4975, 0.9958, 0.2508], ["O", "1a", 0.5161, 0.5079, 0.7297], ["O", "1a", 0.7531, 0.2488, 0.4987], ["O", "1a", 0.7619, 0.7383, 0.4896], ["O", "1a", 0.7754, 0.7425, 0.9853], ["O", "1a", 0.7877, 0.2458, 0.972], ["N", "1a", 0.5149, 0.9737, 0.727]], "relaxed_in": "r²SCAN", "starting_structure": "a calculated one from the Materials Project"}, "values": {"host_band_gap_eV": 5.96, "stable_charges": null, "transition_levels": [{"charges": "+4/+3", "above_valence_band_eV": 4.19, "below_conduction_band_eV": 1.76}, {"charges": "+3/+2", "above_valence_band_eV": 4.77, "below_conduction_band_eV": 1.18}, {"charges": "+2/+1", "above_valence_band_eV": 4.88, "below_conduction_band_eV": 1.08}, {"charges": "+1/0", "above_valence_band_eV": 4.94, "below_conduction_band_eV": 1.01}, {"charges": "0/-1", "above_valence_band_eV": 5.68, "below_conduction_band_eV": 0.27}, {"charges": "-1/-2", "above_valence_band_eV": 5.77, "below_conduction_band_eV": 0.18}]}, "ground_state": {"method": "r²SCAN", "program": "our DFT code", "energy_above_hull_meV_per_atom": 53, "magnetic_order": "none"}, "notes_on_the_results": {"notes": ["VASP then ran HSE06 on seven of the defect's structures and on the perfect cell, with the atoms held. Those are the states that were stable in r²SCAN or might become so, and the hybrid hasn't tested any other charge. The valence-band top is the perfect cell's highest level, moved by r²SCAN's step from its k-point to the true top, and the gap of 6.0 eV is HSE06's by our DFT code.", "The study in r²SCAN has these doubts. A separate search, for the crystal's doping limits, found this defect lower, with a formation energy at the valence-band top of −13.16 eV at a charge of +6 and −13.41 eV at +5. So which charges are stable isn't settled, nor is any level or energy that this undercuts. The hybrid ran only on its structures, so a level beside a charge of +6 and +5 isn't settled here either.", "As the Fermi level rises through the gap, the defect's charge seems to go from +4 to +3, then +2, then +1, then 0, then −1, then −2. (+4/+3) lies 4.19 eV above the valence-band top and 1.76 eV below the conduction-band bottom. (+3/+2) lies 4.77 eV above the valence-band top and 1.18 eV below the conduction-band bottom. (+2/+1) lies 4.88 eV above the valence-band top and 1.08 eV below the conduction-band bottom. (+1/0) lies 4.94 eV above the valence-band top and 1.01 eV below the conduction-band bottom. (0/−1) lies 5.68 eV above the valence-band top and 0.27 eV below the conduction-band bottom. (−1/−2) lies 5.77 eV above the valence-band top and 0.18 eV below the conduction-band bottom.", "Counting from the valence-band top, the study from r²SCAN's energies, in the same gap, has (+4/+3) at 4.23 eV; (+3/+1) at 4.92 eV; (+1/0) at 5.15 eV; (0/−1) at 5.79 eV.", "At a charge of −2, it has 6 Al at 2.44 to 2.65 Å and 5 O at 2.53 to 2.95 Å, where N had 4 Al at 1.80 to 1.92 Å and 4 O at 2.78 to 2.96 Å, and lies 1.0 Å off the site, and one Al atom has moved 1.9 Å away from the defect's site. At a charge of −1, with one unpaired electron and 33% of the atoms' spin on two Al, it has 4 O at 1.91 to 2.26 Å, where N had 4 Al at 1.80 to 1.92 Å (of which 4 Al are now 2.37 to 3.08 Å away), and lies 1.4 Å off the site, and one Al atom has moved 2.6 Å away from the defect's site. At a charge of 0, it has 3 O at 1.95 to 2.30 Å and 1 Al at 2.32 Å, where N had 4 Al at 1.80 to 1.92 Å (of which 3 Al are now 2.43 to 3.26 Å away), and lies 1.2 Å off the site, and one Al atom has moved 2.7 Å away from the defect's site. At a charge of +1, with one unpaired electron and 62% of the atoms' spin on three Al and three O, it has 4 O at 1.97 to 2.23 Å, where N had 4 Al at 1.80 to 1.92 Å (of which 4 Al are now 2.43 to 3.12 Å away), and lies 1.3 Å off the site, and one Al atom has moved 2.7 Å away from the defect's site. At a charge of +2, it has 4 O at 1.96 to 2.10 Å, where N had 4 Al at 1.80 to 1.92 Å (of which 4 Al are now 2.54 to 3.06 Å away), and lies 1.4 Å off the site, and one Al atom has moved 2.7 Å away from the defect's site.", "That near the conduction-band bottom, and at so high a charge, (−1/−2) may not lie in the gap at all, given the error of the correction for the cell's size.", "No charge more positive than +4 was calculated, though it may reach one, so a level may be missing. Only the nearest neighbours are listed, so longer bonds may be left out.", "The charges +2, +1 and −1 are stable by 0.06 eV at most, which is within this method's error, so they may not all be stable. HSE06 often makes so wide a gap too narrow, by a few tenths of an eV or, in the widest, by over 2 eV, so levels may lie further from one edge or both than is given, and one just inside the true gap may be missed."], "on_the_method": {"known_error": "This sort of defect wasn't checked systematically, but donors' levels deeper than 0.1 eV were 0.3 eV from measured ones on average, and anion vacancies' 0.5 eV."}}, "run_times": {"this_property": ["Our DFT code, r²SCAN single point (27 atoms, 36 k-points): 31 s on 4 vCPUs (Intel Xeon Platinum 8375C).", "Our DFT code, HSE06 single point with band energies (27 atoms, 24 k-points, bands at 1 k-point): 1.7 min on 16 vCPUs (AMD EPYC).", "Our DFT code, r²SCAN single point with band energies (27 atoms, 72 k-points, bands at 4 k-points): 13 s on 16 vCPUs (AMD EPYC).", "Our DFT code, r²SCAN DFPT Γ-point phonons, permittivity and Born charges with their ground state (27 atoms, 36 k-points, further k-points of its own for the field's response): 62 s on 16 vCPUs (AMD EPYC).", "pydefect, finite-size charge corrections, 33 runs: 2 to 4 s each on 4 vCPUs, summing to 76 s.", "Its runs, timed or not, include those on the perfect crystal, and the semilocal search for the defect's structures."]}}